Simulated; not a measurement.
{"formula": "Rb2SnP2", "space_group": "Ibam", "property": "refractive index and optical absorption", "method": {"name": "r²SCAN+rVV10 by independent particles, moved to HSE06's gap, without excitons, local fields, phonons or spin–orbit coupling", "program": "dft", "known_error": "In our tests on 54 crystals with direct gaps over 1.2 eV, it missed the refractive index measured below the gap by 3% on average, while Abbe numbers were about a quarter too high, and absorption near the edge was often only half the measured."}, "notes": ["The onsets share the error of HSE06's gap. In our tests on 150 semiconductors to which it gave 1 to 4 eV, HSE06 missed the measured gap by 0.3 eV on average, and was up to about 1 eV too narrow in ionic ones.", "Coordinates of k are in the reciprocal axes of the conventional cell.", "The remaining notes are on the crystal's structure and ground state.", "The gap in r²SCAN+rVV10 is typically 20 to 30% too narrow, by our tests."], "values": {"refractive_index_at_long_wavelengths": 2.4, "electronic_permittivity": 5.75, "refractive_index_at_589_nm": 2.67, "refractive_index_at_589_nm_by_polarisation": {"along a": 2.53, "along b": 2.58, "along c": 2.89}, "birefringence_at_long_wavelengths": 0.288, "birefringence_at_589_nm": 0.356, "abbe_number": null, "onset_of_direct_absorption_at_1_per_μm_eV": 2.43, "onset_above_band_gap_eV": 0.35, "onset_of_direct_absorption_at_10_per_μm_eV": 2.71, "direct_absorption_at_589_nm_per_μm": 0, "efficiency_of_an_ideal_solar_cell_0.5_μm_thick_by_direct_absorption_percent": 11.6}, "structure": {"cell": {"a": 7.301, "b": 13.67, "c": 6.703}, "sites": [["Rb", "8j", 0.1543, 0.3526, 0], ["Sn", "4a", 0, 0, 0.25], ["P", "8j", 0.1804, 0.1008, 0]], "relaxed_in": "r²SCAN+rVV10", "starting_structure": "a calculated one, made by putting other elements into a structure from the Materials Project or the Crystallography Open Database and relaxing it with the learned potential PET-OMat"}, "ground_state": {"method": "r²SCAN+rVV10", "program": "dft", "energy_above_hull_meV_per_atom": 11, "magnetic_order": "none"}, "notes_on_the_results": {"notes": ["Every transition is moved up by 0.49 eV, which makes the least direct gap 2.37 eV, as in HSE06. The band gap in HSE06 is 2.08 eV, and without phonons nothing is absorbed between the two.", "The transition across r²SCAN+rVV10's least direct gap, at a point near k = (0, 0.89, 0.38), is weak: its Kane energy 2|p|²/m is 0.04 eV, as a mean over polarisations (0.00 along a, 0.10 along b and 0.02 along c). The first transition at that point whose mean Kane energy is 1 eV or more lies 1.25 eV higher.", "Some polarisation reaches 1 per μm at 2.41 eV, and at 2.52 eV all of them do, a spread of 0.11 eV. By axis, it is first reached at 2.52 eV along a, 2.42 eV along b and 2.41 eV along c.", "Up to 9 eV, the mean ε₂, smoothed by 0.1 eV, has peaks of 10 at 4.1 eV and 9.9 at 5.3 eV.", "The mean index rises by 0.4019 from 656 to 486 nm, for an Abbe number of 4.2, which doesn't count, since the crystal absorbs at or near those wavelengths.", "Sunlight (AM1.5G) offers 12.9 mA/cm² above the band gap of 2.08 eV, of which a film 500 nm thick on a mirror, with no reflection at its front, absorbs 7.2 by direct transitions. With only the radiative loss of a perfect absorber with that gap, a film's efficiency would be 11.6%."]}, "run_times": {"this_property": ["HSE06 single point with band energies (10 atoms, 32 k-points, bands at 5 k-points): 40 s on 16 vCPUs (Intel Xeon).", "r²SCAN+rVV10 single point with independent-particle optics (10 atoms, 48 k-points, 100 bands, k·p interpolation between the k-points): 75 s on 4 vCPUs (Intel Xeon).", "r²SCAN+rVV10 single point with independent-particle optics (10 atoms, 48 k-points, 1 k-point for the optics, 21 empty bands): 41 s on 4 vCPUs (Intel Xeon).", "Together these used 18 vCPU-minutes."]}}